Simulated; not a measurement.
{"formula": "Sr3Ag8Al3", "space_group": "C2/m", "property": "optical response and colour of a metal", "method": {"name": "r²SCAN", "program": "dft", "known_error": "In our tests on 21 metals, its reflectance near 633 nm missed the measured one by 4 percentage points in the median, but by 19 to 28 in copper, TiN and AuAl₂, and in an earlier test by 38 in VN."}, "notes": ["The spectrum is that of independent particles, without local fields or spin–orbit coupling. The free electrons' damping isn't calculated, but taken as 0.1 eV. The transitions between bands are smeared by 0.1 eV, and their lifetimes, which would smooth peaks and dips, are left out.", "A reflectance is a flat surface's at normal incidence, and the colour is that of its mirror reflection in daylight. They and ε are means over polarisations. The film is free-standing and has that mean ε, and the sunlight is AM1.5G. The sphere is far smaller than the wavelength, and a value for a range is a mean over photon energy.", "r²SCAN puts the filled d bands of Ag too high, so any transitions from them begin too low, in a true metal by some tenths of an eV.", "The lowest plasmon is taken as the first energy at which ε₁ rises through zero with an ε₂ under 2, or under 5 if that zero is sharp. The strongest peak of energy loss can lie far higher. Over 8 eV ε₁ often grazes zero, so the plasmon can be many eV wide, and another zero could have counted. Its energy hasn't been tested against measurement."], "values": {"unscreened_plasma_energy_of_free_electrons_eV": 3.91, "least_unscreened_plasma_energy_over_polarisations_eV": 3.33, "polarisation_of_plasmon_and_onset": "in the direction in which the crystal conducts best", "lowest_plasmon_eV": 9.01, "interband_onset_eV": null, "reflectance_percent": {"450 nm": 59, "550 nm": 63, "633 nm": 66, "650 nm": 67}, "permittivity_at_633_nm": {"ε1": -10, "ε2": 13}, "interband_ε2": {"0.5 eV": 100, "0.75 eV": 66, "1 eV": 36, "1.25 eV": 24, "1.5 eV": 17, "2 eV": 12, "3 eV": 6.7, "5 eV": 3.8}, "plasmonic_quality_−ε1/ε2_at_633_nm": 0.81, "colour_CIELAB": {"L*": 84, "a*": 0, "b*": 3, "C*": 3}, "sunlight_absorbed_by_an_opaque_piece_percent": 30, "daylight_through_a_10_nm_film_percent": 35, "width_of_hyperbolic_range_eV": 0.0, "absorption_of_a_small_sphere_in_water_um2_per_um3": {"400 to 700 nm": 26, "700 to 1350 nm": 4.8}, "mean_interband_ε2_from_800_to_2500_nm": 45}, "structure": {"cell": {"a": 16.712, "b": 4.606, "c": 9.458, "beta": 121.08}, "sites": [["Sr", "2a", 0, 0, 0], ["Sr", "4i", 0.2975, 0, 0.3355], ["Ag", "4i", 0.1097, 0, 0.3834], ["Ag", "4i", 0.132, 0, 0.8314], ["Ag", "4i", 0.3548, 0, 0.7473], ["Ag", "4i", 0.4869, 0, 0.3089], ["Al", "2c", 0, 0, 0.5], ["Al", "4i", 0.3186, 0, 0.9943]], "relaxed_in": "r²SCAN", "starting_structure": "a calculated one from the Alexandria database"}, "ground_state": {"method": "r²SCAN", "program": "dft", "energy_above_hull_meV_per_atom": 58, "magnetic_order": "none"}, "notes_on_the_results": {"notes": ["The free electrons' plasma energy is 3.91 eV (4.5 along b, 3.8 at 43° from c and 3.3 at 11° from a). The plasmon is given for light polarised in the direction in which the crystal conducts best. With the transitions between bands, the lowest plasmon lies at 9.01 eV, where that polarisation's ε₁ rises through zero and ε₂, with the free electrons' part, is 1.4.", "For light polarised in the direction in which the crystal conducts best, the ε₂ of the transitions between bands is already over 1 at 0.3 eV, the lowest energy that is looked at, so no onset is given. A clear window, in which it stays under 1 just above the plasmon, is looked for only where the plasmon lies under 5 eV.", "At 633 nm, by axis, ε is −13 + 13i at 28° from c, −11 + 15i along b and −6.3 + 10i at 60° from a. Depending on the polarisation, the reflectance runs from 60 to 71%, a contrast of 11 points.", "Between 0.5 and 5 eV, a small sphere of it in water absorbs with its most prominent peak at 3.88 eV, where its cross-section for each volume is 108 μm² per μm³ and ε is −3.3 + 3.7i for the polarisation that absorbs most. The sphere's plasmon needs ε₁ near −3.5 and a small ε₂.", "From 4.33 eV to 4.62 eV, ε₁ is negative for one polarisation and positive for another. But to count as hyperbolic it has to be larger in size than ε₂ in both, and no such range is 0.05 eV wide. Within that stretch it comes nearest at 4.48 eV, where ε is −1.2 + 3.8i along b and 0.36 + 3.9i at 12° from c."]}, "run_times": {"this_property": ["r²SCAN single point with independent-particle optics (14 atoms, 200 k-points, 100-point k-mesh for the optics, 201 bands, k·p interpolation between the k-points): 39 s on 16 vCPUs (AMD EPYC)."]}}